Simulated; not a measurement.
{"formula": "Ca2SnO4", "space_group": "Pbam", "property": "point defect", "of": {"defect": "interstitial Sn"}, "method": {"name": "r²SCAN supercell at one k-point, searched from several starting structures in PBEsol, relaxed in VASP, given its energies by single points in our DFT code, corrected for its size, and set against HSE06's band edges, with VASP's changes of energy in a larger supercell of 224 atoms", "program": "VASP 6.6.1 for the supercells' structures, with our DFT code for their energies, our DFT code for the band edges and the permittivity, and pydefect 0.10.1 for the correction", "known_error": "This sort of defect wasn't checked systematically, but donors' levels deeper than 0.1 eV were 0.4 eV from measured ones on average, and anion vacancies' 0.6 eV; formation energies were 0.5 eV off for Schottky and Frenkel pairs, nearly all in halides, and a like calculation of neutral oxygen vacancies was 0.8 eV off; those tests had no larger supercell. All those tests but the oxygen vacancies' had VASP's energies for the supercells, and not our DFT code's. The cells weren't relaxed again in our DFT code, which would usually change the energies only slightly. A capture's relaxation and emission peak are more sensitive to that."}, "notes": ["Charges from +4 to −2 were calculated, in a supercell of 84 atoms whose images lie 11.3 Å apart. There, at one mean-value k-point, away from Γ, VASP relaxed 41 defect structures with PBEsol, and then, with r²SCAN, the best at each charge that the defect held. A relaxation stops, often at its first step in the second functional, once it is predicted to gain under 4 meV more in the first or 8 meV in the second, and that gain is counted. One that runs out of steps may have up to 50 meV left. The size correction (after Kumagai and Oba) uses a static permittivity of 10.6 to 12.8 by axis.", "The remaining notes are on the crystal's structure and ground state.", "The gap in r²SCAN is typically 20 to 30% too narrow, by our tests."], "structure": {"cell": {"a": 5.743, "b": 9.717, "c": 3.266}, "sites": [["Ca", "4g", 0.0702, 0.3184, 0], ["Sn", "2b", 0, 0, 0.5], ["O", "4g", 0.2274, 0.0483, 0], ["O", "4h", 0.1357, 0.8073, 0.5]], "relaxed_in": "r²SCAN", "starting_structure": "a measured one from the Crystallography Open Database"}, "values": {"host_band_gap_eV": 4.5, "stable_charges": [4, 3, 2, 1, 0, -2], "further_charges_may_be_stable": true, "transition_levels": [{"charges": "+4/+3", "above_valence_band_eV": 2.54, "below_conduction_band_eV": 1.95}, {"charges": "+3/+2", "above_valence_band_eV": 2.68, "below_conduction_band_eV": 1.81}, {"charges": "+2/+1", "above_valence_band_eV": 3.23, "below_conduction_band_eV": 1.26}, {"charges": "+1/0", "above_valence_band_eV": 3.4, "below_conduction_band_eV": 1.1}, {"charges": "0/-2", "above_valence_band_eV": 3.88, "below_conduction_band_eV": 0.61}], "formation_energy_with_fermi_level_at_valence_band_top_eV": {"+4": -5.87, "+3": -3.33, "+2": -0.64, "+1": 2.59, "0": 5.99, "-1": 9.88, "-2": 13.75}, "formation_energy_with_fermi_level_in_mid_gap_eV": 3.12, "growth_for_these_energies": {"favours_the_defect": "most", "chemical_potentials_from_elements_at_0_K_eV": {"Sn": 0.0}, "in_equilibrium_with": ["elemental Sn"]}, "opposite_growth": {"chemical_potentials_from_elements_at_0_K_eV": {"Sn": -4.05}, "in_equilibrium_with": ["O₂ gas at 1000 K and 1 bar", "solid CaO from the Materials Project"], "adds_to_formation_energy_eV": 4.05}, "unpaired_electrons": {"+4": 0, "+3": 1, "+2": 0, "+1": 1, "0": 0, "-2": 0}, "capture_of_a_carrier": {"charge_before": 3, "captures": "hole", "zero_phonon_line_eV": 2.54, "relaxation_energy_eV": 1.57, "mean_phonon_energy_meV": 50, "huang_rhys_factor": 31.2, "classical_barrier_to_nonradiative_capture_eV": 0.15, "emission_peak_if_radiative_eV": 0.98, "emission_width_at_300_K_eV": 0.76}}, "ground_state": {"method": "r²SCAN", "program": "our DFT code", "energy_above_hull_meV_per_atom": 0, "magnetic_order": "none"}, "notes_on_the_results": {"notes": ["Aligned by the mean electrostatic potential, HSE06's valence-band top lies 0.72 eV below r²SCAN's, and its conduction-band bottom 0.25 eV above r²SCAN's, whose gap is 3.52 eV with the supercell's settings. These values leave out spin–orbit coupling, which hardly changes the ground state's gap. Unless it is said below, a deep level stays put while those edges move, so its depth changes by that edge's shift.", "The formation energies and levels are from single points in our DFT code with r²SCAN, at the same k-point, on the structures that VASP relaxed: the perfect cell's and the defect's at charges of +4, +3, +2, +1, 0, −1 and −2. The elements' energies are our DFT code's too, as the chemical potentials are. The structures, the spins, the orbitals that decide which states count, the changes in the larger supercell and the relaxation that follows a capture are VASP's. So are r²SCAN's own gap and band edges above, and the energy by which the perfect crystal traps a carrier, which therefore compares only roughly with the energies here.", "With r²SCAN, VASP also relaxed the states that are stable or nearly so in a larger supercell, of 224 atoms whose images lie 15.0 Å apart, and corrected them likewise. That changed their energies by +0.04 eV at +4, −0.05 eV at +3, −0.13 eV at +2, −0.08 eV at +1, −0.02 eV at 0, −0.08 eV at −1 and −0.23 eV at −2. The results include those changes, while the structures, the relaxation that follows a capture and any other state's energy are the first cell's. Counting from the valence-band top, the first cell alone gave (+4/+3) at 2.64 eV; (+3/+2) at 2.76 eV; (+2/+1) at 3.18 eV; (+1/0) at 3.34 eV; (0/−1) at 3.95 eV; (−1/−2) at 4.02 eV.", "The level (0/−2) takes more than one electron at once, but there the charge −1 lies 0.01 eV higher, so near that a negative U isn't shown.", "At a charge of +2, it has 3 O at 2.09 to 2.41 Å. At a charge of +1, with one unpaired electron and 55% of the atoms' spin on two Sn and two O, it has 4 O at 2.07 to 2.25 Å, and one Sn atom has moved 1.3 Å away from it. At a charge of +3, with one unpaired electron and 39% of the atoms' spin on one Sn, it has 5 O at 2.10 to 2.26 Å, and one Ca atom has moved 2.4 Å away from it. At a charge of +4, it has 6 O at 2.04 to 2.19 Å, and one Ca atom has moved 2.6 Å away from it. At a charge of 0, it has 4 O at 2.12 to 2.36 Å, and one Sn atom has moved 1.3 Å away from it.", "At a charge of +3 the defect can capture a hole from the valence-band top, which frees 2.54 eV. The atoms then move, by 4.6 amu^½ Å in mass-weighted distance, and give 1.57 eV to phonons, so the emission peaks at 0.98 eV. Of that relaxation, 0.51 eV is the correction for the cell's size, mostly for the ions' polarisation beyond it. The motion and its forces are only those within the cell. By the forces that set off that motion, the phonons' mean energy is 50 meV, and so the Huang–Rhys factor is 31. That makes the band 0.66 eV wide at half its height in the cold, and 0.76 eV at 300 K. The two states' parabolas cross 0.15 eV up, which is the classical barrier to capture without light. Any error in HSE06's gap passes into these energies. Stiff modes rule the phonons' mean energy, so the Huang–Rhys factor is a lower bound. The hole is taken from its band's edge, though by this method it first traps itself in this crystal, by 0.57 eV, which would lower the zero-phonon line by as much. In our tests in GaN, this method's emission peaks were 0.15 to 0.9 eV too low.", "O₂ is taken as no richer than at 1000 K and 1 bar, and all else is at 0 K. With the Fermi level less than 1.47 eV above the valence-band top its energy is below zero, so it would form until it had pushed the Fermi level back.", "The size correction reaches 3.4 eV in the first supercell, so the energy at a charge of +4 and +3 is less sure. The charges +3 and +1 are stable by 0.08 eV at most, which is within this method's error, so they may not all be stable. Its structure at a charge of −2 isn't described here, and may differ by bonds that are broken or made. Each charge's spin was chosen in PBEsol, at a k-point that splits degenerate levels, so a higher one may be the true one. Only its likeliest places were calculated, so a lower one may have been missed. At a charge of +3 and +4 it has pushed one Ca so far that it may have taken that atom's site, and left that atom as the interstitial. The two may then cost less apart. Only the nearest neighbours are listed, so longer bonds may be left out. HSE06 often makes so wide a gap too narrow, by a few tenths of an eV or, in the widest, by over 2 eV, so levels may lie further from one edge or both than is given, and one just inside the true gap may be missed. The edges' error also passes into the formation energies of charged states, and of those with a shallow or localised carrier."]}, "run_times": {"this_property": ["Our DFT code, r²SCAN single point, 9 runs: from 6 s (14 atoms, 60 k-points) to 2.6 min (85 atoms, 1 k-point, spin-polarised, charged cell) on 4 vCPUs (Intel Xeon), summing to 14 min.", "Our DFT code, HSE06 single point with band energies (14 atoms, 30 k-points, bands at 7 k-points): 50 s on 16 vCPUs (AMD EPYC).", "Our DFT code, r²SCAN single point with band energies (14 atoms, 135 k-points, bands at 4 k-points): 12 s on 4 vCPUs (AMD EPYC).", "Our DFT code, r²SCAN DFPT Γ-point phonons, permittivity and Born charges with their ground state (14 atoms, 60 k-points, further k-points of its own for the field's response): 73 s on 4 vCPUs (Intel Xeon).", "pydefect, finite-size charge corrections, 46 runs: 2 to 3 s each on 4 vCPUs, summing to 98 s.", "Its runs, timed or not, include those on the perfect crystal, and any on an element, but not those behind its hull of competing phases."]}}